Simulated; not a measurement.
{"formula": "ZnBeS2", "space_group": "P-4m2", "property": "piezoelectric response", "method": {"name": "r²SCAN, from the Berry phases and stresses of strained cells, the Born charges and the vibrations at Γ, at 0 K", "program": "dft", "known_error": "In our tests of r²SCAN on three crystals like wurtzite, d₃₃ was 2 to 20% from the measured one, and a soft crystal's coefficients, or those whose electrons' and atoms' parts largely cancel, can be much further off."}, "notes": ["The coefficients are the independent ones of one domain, in Voigt's notation, with x along a and y in the plane of a and b. e is for a held strain, and d for a free crystal. Both change sign in the inverted crystal.", "The remaining notes are on the crystal's structure and ground state.", "The gap in r²SCAN is typically 20 to 30% too narrow, by our tests."], "caution": "Some of these results are doubtful; see the notes after them.", "values": {"largest_longitudinal_e_C_per_m2": 0.03, "largest_longitudinal_d_pC_per_N": 0.2, "largest_shear_d_pC_per_N": 0.5, "size_of_hydrostatic_d_pC_per_N": 0.0, "largest_longitudinal_g_mV_m_per_N": 3.4, "largest_thickness_coupling_k2_percent": 0.0, "largest_shear_thickness_coupling_k2_percent": 0.0, "largest_clamped_film_e31f_C_per_m2": 0.03, "largest_harvesting_figure_GPa": 0.02, "e_C_per_m2": {"e15": 0.03, "e31": 0.01}, "d_pC_per_N": {"d15": 0.5, "d31": 0.1}, "elastic_constants_GPa": {"C11": 161, "C12": 33.1, "C13": 66.3, "C33": 136, "C44": 63.0, "C66": 32.7}}, "structure": {"cell": {"a": 3.608, "c": 5.189}, "sites": [["Zn", "1a", 0, 0, 0], ["Be", "1c", 0.5, 0.5, 0.5], ["S", "2g", 0, 0.5, 0.2772]], "relaxed_in": "r²SCAN", "starting_structure": "a calculated one from the Open Quantum Materials Database"}, "ground_state": {"method": "r²SCAN", "program": "dft", "energy_above_hull_meV_per_atom": 32, "magnetic_order": "none"}, "notes_on_the_results": {"notes": ["The longitudinal e is largest in size along (x, y, z) = (0.82, 0.00, 0.58), at +0.03 C/m². Of that, +0.78 comes from the electrons with the atoms held, and −0.75 from the atoms' shifts.", "A plate's most nearly longitudinal thickness vibration has a coupling k² of under 0.1%, however the plate is cut. A shear thickness vibration's k² is under 0.1% in any cut.", "In a film that its substrate holds in the plane, the transverse coefficient e₃₁,f, which is the charge on its faces for a stretch in the plane, is up to 0.03 C/m² in size, with the film's normal along the lattice's [110]. The harvesting figure e₃₁,f²/ε is under 0.1 GPa.", "In size, the largest longitudinal d is 0.2 pC/N, along (x, y, z) = (0.82, 0.00, 0.58). The largest voltage coefficient g of a plate with electrodes on its faces, which is d over the free crystal's permittivity, both along its normal, is 3.4 mV m/N, along (x, y, z) = (0.81, 0.00, 0.58). The largest shear coefficient of any cut is 0.5 pC/N in size, with the field along a, and the shear in a plane that contains the field. The crystal isn't polar, so an equal pressure on all sides gives no polarisation.", "No total e here reaches 0.1 C/m², and two programs' values can differ by 0.02 C/m², so e and the figures that follow from it are rough."]}, "run_times": {"this_property": ["r²SCAN DFPT Γ-point phonons, permittivity and Born charges with their ground state (4 atoms, 150 k-points, further k-points of its own for the field's response): 21 s on 4 vCPUs (Intel Xeon).", "r²SCAN single point with Berry-phase polarisation, 5 runs (4 atoms, 245 k-points): 4 to 6 s each on 4 vCPUs (Intel Xeon), summing to 26 s.", "Together these used 3.1 vCPU-minutes."]}}